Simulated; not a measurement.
{"formula": "TiNi3Al2", "space_group": "P4/mmm", "property": "a calculation that gave no result", "of": {"calculation": "magnetocrystalline anisotropy", "settings": {"functional": "r2SCAN", "self-consistent": false}}, "method": {"name": "magnetocrystalline anisotropy, for the crystal as relaxed in r²SCAN", "program": "dft"}, "notes": ["The remaining notes are on the crystal's structure and ground state.", "r²SCAN can give a metal moments that are too large, or that the real one lacks, and can choose the wrong order."], "caution": "The crystal's structure or ground state is in some doubt; see the notes after the results.", "structure": {"cell": {"a": 2.83, "c": 9.182}, "sites": [["Ti", "1a", 0, 0, 0], ["Ni", "1d", 0.5, 0.5, 0.5], ["Ni", "2h", 0.5, 0.5, 0.1872], ["Al", "2g", 0, 0, 0.3409]], "relaxed_in": "r²SCAN", "starting_structure": "a calculated one from the Alexandria database"}, "ground_state": {"method": "r²SCAN", "program": "dft", "energy_above_hull_meV_per_atom": 71, "magnetic_order": "antiferromagnetic", "kind_of_order_is_decided_in_this_method": false}, "notes_on_the_results": {"notes": ["The anisotropy is not settled, since the spins' response to spin–orbit coupling could not be solved.", "The remaining notes are on the crystal's structure and ground state.", "Another structure of this formula, one from Alexandria in space group P-3m1, lies 59 meV per atom below the crystal.", "The magnetic order is undecided, since the lowest states are too close to rank with confidence."]}, "run_times": {"this_calculation": ["r²SCAN single point with force-theorem magnetic anisotropy, stopped by an error (12 atoms, 242 k-points, spin-polarised): 61 s on 16 vCPUs (Intel Xeon)."]}}